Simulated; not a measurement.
{"formula": "Sn", "space_group": "Im-3m", "property": "optical response and colour of a metal", "method": {"name": "r²SCAN", "program": "dft", "known_error": "In our tests on 21 metals, its reflectance near 633 nm missed the measured one by 4 percentage points in the median, but by 19 to 28 in copper, TiN and AuAl₂, and in an earlier test by 38 in VN."}, "notes": ["The spectrum is that of independent particles, without local fields or spin–orbit coupling. The free electrons' damping isn't calculated, but taken as 0.1 eV. The transitions between bands are smeared by 0.1 eV, and their lifetimes, which would smooth peaks and dips, are left out.", "A reflectance is a flat surface's at normal incidence, and the colour is that of its mirror reflection in daylight. They and ε are means over polarisations. The film is free-standing and has that mean ε, and the sunlight is AM1.5G. The sphere is far smaller than the wavelength, and a value for a range is a mean over photon energy. The dip is the lowest clear local minimum from 390 to 750 nm, and its place is only rough.", "The lowest plasmon is taken as the first energy at which ε₁ rises through zero with an ε₂ under 2, or under 5 if that zero is sharp. The strongest peak of energy loss can lie far higher. Over 8 eV ε₁ often grazes zero, so the plasmon can be many eV wide, and another zero could have counted. Its energy hasn't been tested against measurement.", "The remaining notes are on the crystal's structure and ground state.", "r²SCAN puts grey tin, the reference for Sn, about 0.1 eV per atom too far below white tin, the metal (against the real difference in Mehl et al., arXiv:2010.07168). So a metal's formation energy can be about 0.1 eV too high for each Sn atom, as our fit to measured intermetallics also finds, with a wide scatter. That changes its energy above the hull only where elemental Sn is a competing phase."], "caution": "The crystal's structure or ground state is in some doubt; see the notes after the results.", "values": {"unscreened_plasma_energy_of_free_electrons_eV": 11.66, "lowest_plasmon_eV": 13.65, "interband_onset_eV": null, "reflectance_percent": {"450 nm": 90, "550 nm": 87, "633 nm": 86, "650 nm": 85}, "permittivity_at_633_nm": {"ε1": -41, "ε2": 26}, "dip_in_reflectance": {"wavelength_nm": 680, "reflectance_percent": 85}, "interband_ε2": {"0.5 eV": 26, "0.75 eV": 26, "1 eV": 29, "1.25 eV": 31, "1.5 eV": 27, "2 eV": 24, "3 eV": 5.2, "5 eV": 2.5}, "plasmonic_quality_−ε1/ε2_at_633_nm": 1.6, "colour_CIELAB": {"L*": 95, "a*": -1, "b*": -2, "C*": 2}, "sunlight_absorbed_by_an_opaque_piece_percent": 10, "daylight_through_a_10_nm_film_percent": 10, "absorption_of_a_small_sphere_in_water_um2_per_um3": {"400 to 700 nm": 3.4, "700 to 1350 nm": 1.1}, "mean_interband_ε2_from_800_to_2500_nm": 28}, "structure": {"cell": {"a": 3.772}, "sites": [["Sn", "2a", 0, 0, 0]], "relaxed_in": "r²SCAN", "starting_structure": "a calculated one from the Materials Project"}, "ground_state": {"method": "r²SCAN", "program": "dft", "energy_above_hull_meV_per_atom": 246, "magnetic_order": "none"}, "notes_on_the_results": {"notes": ["With the transitions between bands, the lowest plasmon lies at 13.65 eV, where the mean ε₁ rises through zero and ε₂, with the free electrons' part, is 0.12.", "Up to 8 eV, the mean ε₂ of the transitions between bands has local peaks of 31 at 1.2 eV and 2.8 at 4.9 eV. It is already over 1 at 0.3 eV, the lowest energy that is looked at, so no onset is given. A clear window, in which it stays under 1 just above the plasmon, is looked for only where the plasmon lies under 5 eV.", "The absorption of a small sphere of it in water has no strong, clear peak between 0.5 and 5 eV, but rises to 82 μm² per μm³ by 5 eV. The sphere's plasmon needs ε₁ near −3.5 and a small ε₂.", "The remaining notes are on the crystal's structure and ground state.", "Another structure of this formula, a measured one (COD 9008568) in space group Fd-3m, lies 246 meV per atom below the crystal."]}, "run_times": {"this_property": ["r²SCAN single point with independent-particle optics (1 atom, 13×13×13 k-mesh, 9 empty bands): 17 s on 4 vCPUs (Intel Xeon)."]}}